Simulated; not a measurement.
{"material": "amorphous Fe₆₆Co₂₂B₁₂", "nominal_atomic_percent": {"B": 12.0, "Co": 22.0, "Fe": 66.0}, "how_its_cells_were_made": "The learned potential PET-OMat-S 1.0 cooled 4 melts of about 100 atoms (starting temperature 2700 to 2900 K) at 74 to 80 K/ps, with its pressure corrected to DFT's, to 45% of their starting temperature, and then to 300 K in a few ps. VASP, in r²SCAN at one k-point, with collinear spin from a ferromagnetic start, then relaxed each glass's atoms and volume at 0 K. So fast a quench leaves more disorder than a real glass has, and the composition may really crystallise or unmix.", "cell": "Number 4 of 4. One cell's values scatter about the glass's.", "atoms_in_the_cell": {"B": 12, "Co": 22, "Fe": 66}, "structure": {"method": "A learned potential's quench, relaxed in r²SCAN by VASP.", "cubic_cell_side_angstrom": 10.305, "positions_angstrom": {"B": [[6.96, 7.26, 7.4], [9.34, 6.35, 4.89], [6.5, 8.03, 2.82], [0.33, 7.29, 1.99], [3.43, 9.23, 0.13], [9.74, 2.55, 2.08], [4.73, 8.16, 9.91], [2.15, 9.51, 7.33], [4.92, 1.89, 9.21], [0.15, 4.57, 7.21], [3.56, 5.51, 9.18], [0.94, 0.41, 0.19]], "Co": [[3.82, 0.15, 2.06], [1.51, 8.78, 5.53], [2.98, 2.94, 8.9], [0.81, 6.65, 3.92], [3.73, 5.2, 7.08], [9.45, 8.3, 5.51], [0.21, 8.9, 3.29], [5.06, 0.91, 5.74], [1.75, 9.04, 1.34], [7.83, 4.9, 4.84], [5.05, 1.69, 3.21], [1.84, 9.3, 9.26], [1.27, 1.26, 8.57], [3.83, 9.22, 6.03], [8.81, 1.45, 8.48], [7.67, 2.28, 2.06], [0.8, 3.89, 2.74], [8.58, 3.78, 6.89], [9.85, 9.62, 9.43], [1.01, 2.53, 0.63], [8.31, 9.17, 7.51], [6.43, 3.55, 3.45]], "Fe": [[1.14, 0.86, 2.37], [6.6, 2.91, 5.73], [2.01, 3.68, 6.69], [0.16, 0.39, 4.82], [7.02, 7.07, 4.92], [9.03, 8.87, 1.33], [7.55, 9.86, 9.78], [3.04, 7.53, 7.82], [2.48, 6.26, 2.22], [5.8, 8.85, 8.23], [1.64, 5.45, 8.64], [5.21, 10.27, 10.24], [0.39, 7.42, 10.27], [6.39, 5.16, 6.99], [0.1, 10.15, 7.13], [8.77, 4.51, 2.63], [6.86, 1.8, 10.27], [2.82, 7.15, 10.24], [8.74, 7.08, 3.1], [4.67, 2.82, 7.22], [8.58, 6.18, 0.86], [0.3, 3.34, 8.85], [7.95, 9.17, 3.88], [2.86, 2.61, 2.54], [4.52, 8.24, 1.71], [6.64, 7.74, 0.61], [8.92, 2.65, 4.31], [4.65, 6.87, 3.57], [6.65, 4.22, 1.0], [2.76, 4.31, 0.55], [1.01, 6.26, 6.31], [5.14, 7.29, 6.32], [2.92, 1.11, 0.18], [5.22, 9.36, 3.96], [8.35, 7.63, 9.18], [3.0, 0.54, 4.24], [3.89, 2.87, 4.91], [5.21, 6.61, 8.7], [6.66, 10.12, 1.89], [6.59, 5.9, 2.7], [5.17, 5.03, 5.0], [9.27, 1.12, 0.53], [8.86, 3.6, 0.13], [0.4, 7.87, 7.88], [9.08, 0.61, 2.86], [2.49, 4.76, 4.34], [4.79, 5.9, 0.69], [3.83, 0.26, 8.21], [5.06, 4.12, 9.27], [2.66, 8.56, 3.45], [4.4, 4.49, 2.7], [3.04, 6.89, 5.26], [9.64, 5.55, 8.92], [2.4, 1.17, 6.45], [6.61, 9.3, 5.96], [7.01, 3.13, 8.38], [6.98, 0.99, 4.17], [1.39, 2.45, 4.52], [6.34, 0.85, 7.88], [4.8, 2.56, 0.97], [0.5, 5.15, 0.81], [10.27, 4.48, 5.11], [7.25, 5.46, 9.19], [8.74, 6.29, 6.87], [8.29, 0.93, 6.16], [0.01, 2.28, 6.53]]}}, "density": {"method": "The volume that VASP's r²SCAN gave after the learned potential's quench.", "known_error": "Against 31 measured amorphous metals it was 3% high on average, and its root-mean-square error in a change was 9%.", "g_per_cm3": 7.76}}